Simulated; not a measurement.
{"formula": "K2AgPdF6", "space_group": "Fm-3m", "property": "a calculation that gave no result", "of": {"calculation": "magnetocrystalline anisotropy", "settings": {"functional": "r2SCAN", "self-consistent": false}}, "method": {"name": "magnetocrystalline anisotropy, for the crystal as relaxed in r²SCAN", "program": "dft"}, "notes": ["The remaining notes are on the crystal's structure and ground state.", "Without a U, r²SCAN can turn an insulating oxide or halide with moments into a metal.", "r²SCAN can give a metal moments that are too large, or that the real one lacks, and can choose the wrong order."], "caution": "The crystal's structure or ground state is in some doubt; see the notes after the results.", "structure": {"cell": {"a": 8.601}, "sites": [["K", "8c", 0.25, 0.25, 0.25], ["Ag", "4a", 0, 0, 0], ["Pd", "4b", 0.5, 0.5, 0.5], ["F", "24e", 0.2605, 0, 0]], "relaxed_in": "r²SCAN", "starting_structure": "a calculated one from the Materials Project"}, "ground_state": {"method": "r²SCAN", "program": "dft", "energy_above_hull_meV_per_atom": 13, "magnetic_order": "ferromagnetic"}, "notes_on_the_results": {"notes": ["No orbital moments are given, since the spins' response to spin–orbit coupling could not be solved. By its cubic symmetry the crystal has no anisotropy of second order.", "The remaining notes are on the crystal's structure and ground state.", "The Pd ions lie on a symmetry axis and, by a rough count from the net moment, may have their d level partly filled. Uniform strains that split it led to no clearly lower state, but no run started from a Jahn–Teller distortion that alternates from ion to ion. So r²SCAN could have missed a gap that needs such a distortion, or an order of the orbitals or charges."]}, "run_times": {"this_calculation": ["r²SCAN single point with force-theorem magnetic anisotropy, stopped by an error (10 atoms, 6×6×6 k-mesh, spin-polarised): 13 s on 16 vCPUs (Intel Xeon)."]}}